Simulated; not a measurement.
{"material": "P-3m1 PtSe₂(0001) on P-62m Pd₂Si(0001)", "family": "joints between two conductors", "design": {"substrate": "Pd2Si", "film": "PtSe2", "fit": 1}, "method": "One abrupt interface between two stoichiometric slabs in vacuum, at 0 K, with the film strained to the substrate. Indices are on the axes of each space group's standard setting. Each crystal was relaxed beforehand in r²SCAN+rVV10 in VASP. The learned potential PET-MAD ranked its faces and endings, and with D3 chose the arrangement, and but for magnetic metals and some other magnets set the film's thinning and inner displacements and each slab's far face, which DFT holds as they are. r²SCAN+rVV10 in our DFT code (PAW, 480 eV, dipole correction) relaxed up to 6 Å on each side of the interface, and the same atoms of each slab alone, for up to three pairs of endings. The values are those of the pair with the highest work of separation less the cost of its two cuts, which is the potential's less what the bare slabs gain in DFT.", "check_against_measurements": {"summary": "The works were compared with published values for 30 pairs. The 6 pairs of solid elements, whose values rest on estimated surface energies, were 0.27 J/m² off (root mean square), but the 24 of a metal on a carbide, nitride or boride, mostly measured as liquid drops and then raised by 28% (the median by which the solid metals' calculated surface energies exceed their liquids' measured surface tensions), were 1.3 J/m² too high on average, and their differences hardly beat predicting none (1.15 against 1.26 J/m²). The work functions of 41 faces, nearly all of elements, were 0.31 eV off, and 0.11 eV too low on average. Works between other compounds, and the distance, are unchecked. About a fifth of the library was added after this comparison: most of its magnets, ordered alloys and semimetals, every crystal of over 24 atoms, and those with Pr, Nd or a noble gas.", "properties": {"work of separation": {"bar": "missed, with an error in a change of 1.18 J/m², against a bar of 0.45 and 1.44 for predicting no change", "least_change_taken_as_resolved": "1.45 J/m²"}, "contact potential": {"bar": "missed, with an error in a change of 0.41 eV, against a bar of 0.30 and 0.82 for predicting no change", "least_change_taken_as_resolved": "0.45 eV"}}}, "warnings": ["Nothing tests how far the two crystals would react in time, or whether this interface could be grown. Other faces, endings or oxygen contents can give very different values."], "caution": "Some of these results are doubtful; see the notes after them.", "substrate": {"formula": "Pd2Si", "space_group": "P-62m", "lattice_lengths_A": [6.466, 6.466, 3.492], "face": "(0001)", "cells_in_the_ending": 1, "outer_planes_before_relaxing": "Pd₃Si₂, Pd₃Si at 1.7 Å", "on_the_relaxed_bare_face": "each element's outermost atom lies at a depth of 0.0 Å for Pd and 0.3 Å for Si", "bare_work_function_eV": 4.55}, "film": {"formula": "PtSe2", "space_group": "P-3m1", "lattice_lengths_A": [3.73, 3.73, 5.346], "face": "(0001)", "cells_in_the_ending": 1, "outer_planes_before_relaxing": "Se, Pt at 1.3 Å, Se at 2.6 Å", "on_the_relaxed_bare_face": "each element's outermost atom lies at a depth of 0.0 Å for Se and 1.3 Å for Pt", "note": "The lattice lengths are the unstrained crystal's, and the bare levels the strained film's.", "bare_work_function_eV": 4.95}, "fit": "3 cells of PtSe₂(0001) on 1 of Pd₂Si(0001), with [01-10] along [11-20], in 36.2 Å² and 63 atoms; the film is strained by +0.1% and +0.1% in the plane and −0.2% along its normal", "values": {"work_of_separation_J_per_m2": 1.32, "shortest_distance_across_A": 2.5, "contact_potential_eV": 0.4}, "standard_errors": {"contact_potential_eV": 0.17}, "definitions": {"work_of_separation_J_per_m2": "The energy to part the interface into two relaxed slabs, with the film still strained.", "shortest_distance_across_A": "The shortest distance between an atom of the substrate and one of the film.", "contact_potential_eV": "The film's work function less the substrate's, on the bare faces that join.", "standard_errors": "Rough allowances for tied endings, a field in a slab, charge in r²SCAN's bands or a semimetal's gap on the k-mesh. They aren't statistical, and leave out the method's own error."}, "search": ["the learned potential PET-MAD, with D3's dispersion, relaxed 32 placings of 2 pairs of endings, and has a work of separation of 1.42 J/m² for this one", "Pd₂Si ends, before relaxing and in one cell of its face, in Pd₃Si₂, Pd₃Si at 1.7 Å", "PtSe₂ ends, before relaxing and in one cell of its face, in Se, Pt at 1.3 Å, Se at 2.6 Å"], "other_endings": ["in the same DFT with Pd₂Si ending in Pd₃Si, Pd₃Si₂ at 1.7 Å, which ranks 0.10 J/m² behind: contact potential +0.26 eV and work of separation 1.22 J/m², with a bare work function of 4.69 eV for Pd₂Si and Se–Pd nearest across (its joined cell's furthest atom, of Si, moved 0.53 Å)"], "bonding": "shortest distance across 2.50 Å (Se–Pd, the film's atom first); contacts within 1.17 times their covalent radii and 0.7 Å of both atoms' shortest: Se–Pd 8.3 per nm² at 2.50 Å", "structure": {"cell_A": [[6.466, 0.0, 0.0], [-3.233, 5.599, 0.0], [0.0, 0.0, 40.96]], "symbols": "Pd Pd Pd Si Pd Pd Pd Si Si Pd Pd Pd Si Pd Pd Pd Si Si Pd Pd Pd Si Pd Pd Pd Si Si Pd Pd Pd Si Pd Pd Pd Si Si Se Pt Se Se Pt Se Se Pt Se Se Pt Se Se Pt Se Se Pt Se Se Pt Se Se Pt Se Se Pt Se", "substrate_atoms": 36, "positions_from_the_learned_potential_A": [[5.23, 2.13, 6.68], [2.46, 0.0, 6.68], [2.0, 3.47, 6.68], [-0.0, 0.0, 6.55], [-2.37, 4.1, 8.33], [4.74, 0.0, 8.33], [0.86, 1.5, 8.33], [0.0, 3.73, 8.14], [3.23, 1.87, 8.14], [5.19, 2.21, 10.06], [2.55, 0.0, 10.06], [1.95, 3.39, 10.06], [-3.23, 5.6, 10.04], [4.09, 4.12, 11.77], [4.75, 0.0, 11.77], [0.86, 1.48, 11.77], [-0.0, 3.73, 11.77], [3.23, 1.87, 11.77], [-1.27, 2.2, 13.51], [2.54, 0.0, 13.51], [1.96, 3.4, 13.51], [0.0, 0.0, 13.51], [4.09, 4.12, 15.26], [4.76, 0.0, 15.25], [0.85, 1.48, 15.25], [0.0, 3.73, 15.16], [3.23, 1.87, 15.15], [-1.26, 2.18, 16.98], [2.51, 0.0, 16.98], [1.97, 3.42, 16.98], [3.23, 5.6, 17.07], [4.11, 4.08, 18.78], [4.7, 0.0, 18.78], [0.88, 1.53, 18.78], [-0.0, 3.73, 18.4], [3.23, 1.87, 18.4], [3.23, 1.83, 34.41], [5.39, 1.83, 33.1], [1.08, 5.57, 31.82], [3.23, 1.84, 29.11], [5.38, 1.84, 27.81], [1.08, 5.57, 26.51], [3.23, 1.83, 23.83], [5.38, 1.83, 22.52], [1.1, 5.57, 21.23], [-0.0, 3.7, 34.41], [2.15, 3.7, 33.1], [1.08, 1.83, 31.82], [-0.0, 3.71, 29.11], [2.15, 3.71, 27.81], [1.08, 1.84, 26.51], [-0.0, 3.7, 23.83], [2.15, 3.7, 22.52], [1.06, 1.82, 21.23], [3.23, 5.57, 34.41], [-1.08, 5.57, 33.1], [4.31, 3.7, 31.82], [3.23, 5.57, 29.11], [-1.08, 5.57, 27.81], [4.31, 3.7, 26.51], [3.23, 5.57, 23.83], [-1.08, 5.57, 22.52], [4.3, 3.72, 21.23]], "relaxed_positions_A": [[5.23, 2.13, 6.68], [2.46, 0.0, 6.68], [2.0, 3.47, 6.68], [-0.0, 0.0, 6.55], [-2.37, 4.1, 8.33], [4.74, 0.0, 8.33], [0.86, 1.5, 8.33], [0.0, 3.73, 8.14], [3.23, 1.87, 8.14], [5.19, 2.21, 10.06], [2.55, 0.0, 10.06], [1.95, 3.39, 10.06], [-3.23, 5.6, 10.04], [4.09, 4.12, 11.77], [4.75, 0.0, 11.77], [0.86, 1.48, 11.77], [0.0, 3.73, 11.77], [3.23, 1.87, 11.77], [-1.27, 2.2, 13.51], [2.54, 0.0, 13.51], [1.96, 3.4, 13.51], [0.0, 0.0, 13.51], [4.08, 4.12, 15.27], [4.76, -0.0, 15.27], [0.85, 1.47, 15.27], [-0.0, 3.73, 15.14], [3.23, 1.86, 15.14], [-1.25, 2.17, 17.01], [2.51, -0.0, 17.01], [1.98, 3.42, 17.01], [3.23, 5.6, 17.1], [4.12, 4.06, 18.82], [4.69, -0.0, 18.82], [0.89, 1.54, 18.82], [-0.0, 3.73, 18.37], [3.23, 1.86, 18.37], [3.23, 1.85, 34.43], [5.39, 1.85, 33.13], [1.08, 5.58, 31.84], [3.23, 1.86, 29.14], [5.39, 1.86, 27.84], [1.08, 5.59, 26.54], [3.23, 1.85, 23.89], [5.39, 1.85, 22.59], [1.1, 5.58, 21.29], [0.0, 3.72, 34.43], [2.16, 3.72, 33.13], [1.08, 1.85, 31.84], [-0.0, 3.72, 29.14], [2.15, 3.72, 27.84], [1.08, 1.85, 26.54], [-0.0, 3.72, 23.89], [2.15, 3.72, 22.59], [1.06, 1.83, 21.29], [3.23, 5.58, 34.43], [-1.08, 5.58, 33.13], [4.31, 3.72, 31.84], [3.23, 5.59, 29.14], [-1.08, 5.59, 27.84], [4.31, 3.72, 26.54], [3.23, 5.58, 23.9], [-1.08, 5.59, 22.59], [4.3, 3.74, 21.29]], "largest_force_eV_per_A": 0.012}, "notes_on_the_results": {"warnings": ["PtSe₂ has few states at its Fermi level, which its faces, strain or doping can therefore move, and it's calculated without spin–orbit coupling. On this k-mesh its slab shows a gap of 0.34 eV, within which that level is unsure, and the standard errors allow half of it.", "The calculated cell of PtSe₂ differs in shape from its measured one by over 5%, so the fit and the strains may not be the real crystal's."]}, "run_times": ["structure search with the learned potential PET-MAD and D3 (63 atoms): 142 s on 16 vCPUs (AMD EPYC).", "r²SCAN+rVV10 relaxation of a slab in our DFT code, 5 runs (27 to 63 atoms): 43 to 413 s each on 16 vCPUs (AMD EPYC, Intel Xeon).", "r²SCAN+rVV10 single point of a slab in our DFT code, 5 runs (27 to 63 atoms): 103 to 893 s each on 16 vCPUs (AMD EPYC, Intel Xeon)."]}